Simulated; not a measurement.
{"formula": "HgAu2F8", "space_group": "P4/mcc", "property": "relaxed structure and formation energy", "method": {"name": "r²SCAN", "program": "our DFT code", "known_error": "On oxides and halides in our tests, it missed measured formation enthalpies by 0.07 eV per atom and volumes by 1% on average. Its competing phases and elements may have used any of our builds. Put on one zero, their energies agreed within 0.13 meV per atom in nine of ten, but about one magnetic run in fifty ended in another state."}, "notes": ["A learned potential took the relaxation's first steps, and DFT finished it. No distortion of lower symmetry was looked for, except any that an order of spins or orbitals brings, so the crystal may be unstable against one.", "The values with spin–orbit coupling rest on a further run, with no atom moved. All the others leave it out. In our tests on six compounds, our DFT code and VASP differed by 0.01 eV per atom on average in the coupling's effect on the formation energy.", "The hull is built from a list of measured and predicted phases of these elements, in the same method. Most of those were relaxed by a learned potential and then loosely by DFT, which in a few left the potential's cell as it was.", "In our tests the cohesive energies of 22 transition metals missed by 0.4 eV per atom on average, and a compound carries its elements' errors in proportion.", "The formation energy is relative to solid Hg, fcc Au and F₂ molecules.", "In our tests on compounds of Rh, Ir, Pd, Pt or Au with oxygen or a halogen, the gap in r²SCAN was typically 30 to 50% narrower than HSE06's, which may itself be too wide.", "With spin–orbit coupling a gap in r²SCAN is usually too narrow, so it needn't be nearer the real one than the gap without."], "caution": "Some of these results are doubtful; see the notes after them.", "values": {"formation_energy_eV_per_atom": -1.342, "energy_above_hull_meV_per_atom": 0, "cohesive_energy_eV_per_atom": 2.65, "band_gap_eV": 2.11, "gap_is_direct": true, "least_direct_gap_eV": 2.11, "density_g_per_cm3": 7.08, "volume_Å3_per_atom": 15.91, "magnetic_order": "none", "formation_energy_with_spin_orbit_eV_per_atom": -1.357, "band_gap_with_spin_orbit_eV": 1.97, "least_direct_gap_with_spin_orbit_eV": 1.97, "dimensions_of_bonding": 3, "is_polar": false, "nearest_neighbours_Å": {"Au–F": 1.94, "Hg–F": 2.38}, "neighbours": {"Hg": "8 F at 2.38 Å [HgF₈ square antiprism]", "Au": "4 F at 1.94 Å [AuF₄ square]", "F": "1 Au at 1.94 Å and 1 Hg at 2.38 Å (Au–F–Hg 129°)"}, "shortest_distances_of_other_pairs_Å": {"Hg–Au": 3.9}, "lowest_mixture_of_other_formulas": [{"formula": "AuF3", "space_group": "P6_122", "share_of_atoms": 0.727, "formation_energy_eV_per_atom": -1.152, "structure_is_from": "the Materials Project"}, {"formula": "HgF2", "space_group": "Fm-3m", "share_of_atoms": 0.273, "formation_energy_eV_per_atom": -1.614, "structure_is_from": "the Materials Project"}], "energy_above_that_mixture_meV_per_atom": -64}, "measured": ["Measured at an unlisted temperature: a = 5.756 Å and c = 10.423 Å (Bialowons and Müller, Zeitschrift für anorganische und allgemeine Chemie, 1997; COD 1510401). The relaxed volume is 1.3% larger. In the measured cell, the relaxed fractional coordinates put every atom within 0.03 Å of its measured place.", "Measured: volume 15.70 Å³/atom (diffraction)."], "structure": {"cell": {"a": 5.786, "c": 10.452}, "sites": [["Hg", "2a", 0, 0, 0.25], ["Au", "4e", 0, 0.5, 0], ["F", "16n", 0.152, 0.3131, 0.1286]], "relaxed_in": "r²SCAN", "before_relaxation": {"source": "a measured one from the Crystallography Open Database", "space_group": "P4/mcc", "cell": {"a": 5.756, "c": 10.423}, "sites": [["Hg", "2a", 0, 0, 0.25], ["Au", "4e", 0, 0.5, 0], ["F", "16n", 0.148, 0.312, 0.1279]]}}, "notes_on_the_results": {"notes": ["Through its 8 F, Hg shares corners with 8 Au. Through its 4 F, Au shares corners with 4 Hg.", "Learned potentials relaxed some other structures of this formula and put them higher, and DFT didn't calculate them, so one may still be lower. The nearest is in space group P2_1/c, and is estimated to lie about 25 meV per atom higher.", "The relaxed crystal is itself among the listed phases, one from the Materials Project, and the Materials Project or the COD lists a sample in its space group.", "No moments survive from a start with parallel spins.", "The band gap is direct, at M."]}, "run_times": {"relaxation_and_ground_state": ["Our DFT code, r²SCAN single point, 2 runs (22 atoms): 10 s (16 k-points) and 22 s (36 k-points, spin-polarised) on 4 vCPUs (AMD EPYC).", "Our DFT code, r²SCAN relaxation (22 atoms, 36 k-points, 7 steps): 34 s on 4 vCPUs (AMD EPYC).", "Our DFT code, r²SCAN relaxation (22 atoms, 128 k-points, 2 steps): 10 s on 16 vCPUs (AMD EPYC).", "Our DFT code, r²SCAN single point with band energies (22 atoms, 36 k-points, bands at 42 k-points): 10 s on 16 vCPUs (AMD EPYC).", "Our DFT code, r²SCAN single point with band energies, 2 runs (22 atoms, 36 k-points): 16 s (bands at 11 k-points) and 17 s (bands at 14 k-points) on 4 vCPUs (AMD EPYC).", "Our DFT code, r²SCAN+SOC single point with band energies, 2 runs (22 atoms, 16 k-points): 19 s (bands at 11 k-points) and 21 s (with a search for the band edges over many further k-points) on 16 vCPUs (AMD EPYC).", "Together these used 23 vCPU-minutes."]}}